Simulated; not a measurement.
{"formula": "MgZr2S4", "space_group": "P2/m", "property": "relaxed structure and formation energy", "method": {"name": "r²SCAN", "program": "dft", "known_error": "On compounds other than oxides and halides in our tests, it missed measured formation enthalpies by 0.06 eV per atom and volumes by 1.6% on average. Its competing phases and elements may have used any of our builds. Put on one zero, their energies agreed within 0.13 meV per atom in nine of ten, but about one magnetic run in fifty ended in another state."}, "notes": ["A learned potential took the relaxation's first steps, and DFT finished it. No distortion of lower symmetry was looked for, except any that an order of spins or orbitals brings, so the crystal may be unstable against one.", "The hull is built from a list of measured and predicted phases of these elements, in the same method. Most of those were relaxed by a learned potential and then loosely by DFT, which in a few left the potential's cell as it was.", "In our tests the cohesive energies of 22 transition metals missed by 0.4 eV per atom on average, and a compound carries its elements' errors in proportion.", "The states at the Fermi level are averaged over about 0.1 eV.", "A label such as Zr1 counts that element's sites, in the structure's order.", "The formation energy is relative to hcp Mg, ω-Zr (lower in r²SCAN than its usual form) and orthorhombic S₈.", "Our list of phases has no other structure of this formula, so none was compared."], "values": {"formation_energy_eV_per_atom": -1.738, "energy_above_hull_meV_per_atom": 74, "cohesive_energy_eV_per_atom": 5.3, "band_gap_eV": 0.0, "states_at_fermi_level_per_eV_per_atom": 0.36, "unenhanced_sommerfeld_coefficient_mJ_per_K2_per_mol_of_atoms": 0.84, "density_g_per_cm3": 3.94, "volume_Å3_per_atom": 20.19, "magnetic_order": "none", "dimensions_of_bonding": 3, "is_polar": false, "nearest_neighbours_Å": {"Zr–S": 2.58, "Mg–S": 2.59}, "neighbours": {"Mg": "6 S (2 at 2.59 and 4 at 2.61 Å) [MgS₆ octahedron, angles 87 to 93°]", "Zr1": "6 S (2 at 2.58 and 4 at 2.63 Å) [ZrS₆ octahedron, angles 87 to 93°]", "Zr2": "6 S (4 at 2.58 and 2 at 2.63 Å) [ZrS₆ octahedron, angles 87 to 93°]", "S1": "3 Zr at 2.58 Å and 1 Mg at 2.59 Å", "S2": "2 Mg at 2.61 Å and 3 Zr at 2.63 Å"}, "shortest_distances_of_other_pairs_Å": {"Mg–Zr": 3.17, "Zr–Zr": 3.58, "Mg–Mg": 3.61}, "lowest_mixture_of_other_formulas": [{"formula": "Zr2S3", "space_group": "C2/m", "share_of_atoms": 0.714, "formation_energy_eV_per_atom": -1.866, "structure_is_by_analogy": true}, {"formula": "MgS", "space_group": "Fm-3m", "share_of_atoms": 0.286, "formation_energy_eV_per_atom": -1.677, "structure_is_from": "the Materials Project"}], "energy_above_that_mixture_meV_per_atom": 74}, "structure": {"cell": {"a": 6.182, "b": 3.611, "c": 6.333, "beta": 90.89}, "sites": [["Mg", "1a", 0, 0, 0], ["Zr", "1c", 0, 0, 0.5], ["Zr", "1h", 0.5, 0.5, 0.5], ["S", "2m", 0.3309, 0, 0.2567], ["S", "2n", 0.1686, 0.5, 0.7557]], "relaxed_in": "r²SCAN", "before_relaxation": {"source": "a calculated one from the Alexandria database", "space_group": "P2/m", "cell": {"a": 6.191, "b": 3.607, "c": 6.386, "beta": 90.88}, "sites": [["Mg", "1a", 0, 0, 0], ["Zr", "1c", 0, 0, 0.5], ["Zr", "1h", 0.5, 0.5, 0.5], ["S", "2m", 0.3306, 0, 0.2554], ["S", "2n", 0.1699, 0.5, 0.7561]]}}, "notes_on_the_results": {"notes": ["Through its 6 S, Mg shares faces with 2 Zr, edges with 2 Mg, and corners with 12 Zr. Through its 6 S, Zr1 shares faces with 2 Mg, edges with 6 Zr, and corners with 4 Mg. Through its 6 S, Zr2 shares edges with 6 Zr, and corners with 8 Mg.", "No lower state came from starting with parallel or opposed spins. The first, coarse run had moments, which died in the relaxation."]}, "run_times": {"relaxation_and_ground_state": ["The learned potential PET-MAD, first guess at the structure, which DFT may not use (7 atoms): 11 s on 4 vCPUs (AMD EPYC).", "r²SCAN single point, 8 runs (7 atoms): from 5 s (60 k-points, spin-polarised) to 16 s (600 k-points) on 4 vCPUs (AMD EPYC), summing to 71 s.", "r²SCAN single point, 4 runs (14 atoms, spin-polarised, light settings): from 7 s to 11 s (both of those: 112 k-points) on 16 vCPUs (Intel Xeon), summing to 39 s.", "r²SCAN relaxation, 2 runs (7 atoms, 252 k-points, spin-polarised, 5 steps): 11 to 15 s each on 16 vCPUs (Intel Xeon).", "r²SCAN single point with band energies (7 atoms, 320 k-points, bands at 435 k-points): 11 s on 16 vCPUs (Intel Xeon).", "Together these used 26 vCPU-minutes."]}}